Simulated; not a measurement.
{"material": "HfO2 with Sc on 6.25% of the cation sites and compensating vacancies on 1.56% of the O sites, as a (001) film at +1% biaxial strain", "series": ["Fluorite oxides with 2 Sc on cation sites and 1 anion vacancy, in a cell of 32 formula units, as a (001) film at +1% strain: the host changes", "HfO2 with 2 X on cation sites and 1 anion vacancy, in a cell of 32 formula units, as a (001) film at +1% strain: the element X changes", "HfO2 with 2 Sc on cation sites and 1 anion vacancy, in a cell of 32 formula units, as a (001) film: the strain changes"], "method": "Plane-wave PAW DFT in our DFT code, with static nuclei, in a neutral periodic cell of 32 formula units, Hf30Sc2O63. Structures were searched with the learned potential PET-MAD, which also proposed the steps, and relaxed on r²SCAN+rVV10's forces at the k-point (¼, ¼, ¼). Values in r²SCAN, PBEsol and LDA are each relaxed again in that functional, on its own lattice, and HSE06's are single points on the r²SCAN+rVV10 structures. Energies, gaps and charges are taken on four k-points that include Γ, after a search for lower electronic states, which also tries spin in the main method, and in the others if the gap is narrow. A gap is between the last filled and the first empty level there, a defect's included. The smooth cutoff is centred at 570 eV, or 510 eV in HSE06. The film is a bulk cell with no surfaces, whose plane is held at this strain from the same composition's stress-free polar phase (positive is tensile). It can stretch and shear out of that plane. The polar phase's long axis is a, its polar and spacer layers alternate along b, and its polar axis is c. Space groups are those of the pure oxides. The starting state was tested for a plateau by relaxing its atoms further, towards 0.001 eV/Å, and then its cell if they moved, and any fall of over 0.5 meV per formula unit was kept. The reversed states and any minimum on a route weren't tested so. The cations are in one fixed quasi-random arrangement. Coordinations are Hoppe's effective ones, with their weighted bond lengths. The dopants' and vacancies' sites aren't searched again in the reversed state, so it can differ in energy. Uniform reversal is a climbing elastic band on which the rows of anions along c are held in step, as is the ions' net shift along a and b. The atoms are otherwise free. A barrier is its top over the starting state. That top wasn't tested for a second unstable direction, so a lower way may lie beside it. The polarisation is half the charge that a reversal moves along c, by Berry phases. Those phases, and the images' and the reversed state's energies, are at (¼, ¼, ¼). The steepest slope is the field along c at which the band's own path would run downhill throughout. Nothing is relaxed in a field, so it only estimates the intrinsic coercive field. Real films switch by nuclei and moving walls, at lower fields. The free path holds no atoms, and its barrier depends on the cell's size. It was searched with PET-MAD, on which its way between the saddles rests. The other methods have only the saddle that is highest in the main one.", "known_errors": ["The checks against measurements give mean differences, for r²SCAN+rVV10 unless another method is named. Our marks were set beforehand. A value's is in brackets, and changes between compositions or stresses have to be within 50% of their size, with 80% going the right way.", "The polarisation by the tetragonal route, against spontaneous ones inferred from Y-doped HfO2 films: 12% off on 3 values (mark 20%). This met our marks.", "That polarisation, against √3 times the remanent one of (111) HfO2 films with Ce, Y or Zr: 2.1 times as large on 5 values (mark 20%); the changes are 46% off; 2 of 2 go the right way. This missed our marks. A remanent value counts only the part of a film that is polar and switches.", "The steepest slope of a uniform reversal's energy against its polarisation, on the route where it's least, against the coercive fields along c of (111) HfO2 films with Ce, Y or Zr: 7.7 times as large on 5 values (mark 50%). This missed our marks. Films switch by nuclei and moving walls.", "Barriers have no measured values. Other dopants weren't checked, nor the effects of vacancies or strain.", "VASP's r²SCAN+rVV10 differs by 4% on 22 barriers (of 74 meV per formula unit on average).", "In undoped crystals, on 24 barriers (of 106 meV per formula unit on average), the differences from the RPA are 5% for r²SCAN+rVV10, 7% for r²SCAN, 5% for PBEsol, 9% for LDA and 12% for HSE06.", "The free path is searched twice, the second time harder, and the lower sound one is kept. ", "Our DFT code warns that the Berry phases' mesh is coarse, but 2×2×4 k-points changed 15 polarisations by 0.3% at most.", "Another quasi-random arrangement of the dopants changed 48 uniform barriers by 11% on average, and 37 meV per formula unit at most."], "doubts": ["Some of these results are doubtful; see the notes after them."], "starting_state": {"r²SCAN+rVV10": {"a_b_c_A": [5.276, 5.069, 5.025], "angles_deg": [89.8, 89.8, 90.0], "volume_per_cation_site_A3": 33.6, "by_element": {"Sc": {"coordination": 6.2, "bond_A": 2.143, "bader_charge_e": 2.12}, "Hf": {"coordination": 6.7, "bond_A": 2.135, "bader_charge_e": 2.73}, "O": {"coordination": 3.4, "bond_A": 2.135, "bader_charge_e": -1.37}}, "mean_anion_shifts_from_fluorite_A": {"tetragonal_along_a": 0.35, "polar_along_c": 0.265, "antipolar_along_c": 0.268}, "mean_stress_in_the_plane_GPa": 4.6}, "gap_eV": {"r²SCAN+rVV10": 3.9, "HSE06": 5.06}}, "uniform_reversal": {"by the tetragonal structure": {"motion": "The threefold oxygens go back through their fluorite sites, and the same layers end polar.", "barrier_meV_per_formula_unit": {"r²SCAN+rVV10": 67.3, "PBEsol": 63.5, "LDA": 66.3, "HSE06": 62.1}, "polarisation_uC_per_cm2": {"r²SCAN+rVV10": 47.1, "r²SCAN": 45.2, "PBEsol": 47.7, "LDA": 50.3}, "steepest_slope_as_a_field_there_and_back_MV_per_cm": {"r²SCAN+rVV10": [15.8, 14.8], "PBEsol": [13.9, 14.3], "LDA": [16.2, 15.0]}, "reversed_state's_energy_meV_per_formula_unit": {"r²SCAN+rVV10": 5.8, "r²SCAN": 6.1, "PBEsol": 5.4, "LDA": 5.3}, "no_field": "In r²SCAN the band takes another way, or is too irregular for one.", "r²SCAN+rVV10": {"tetragonal_minimum": "a distorted one, in which only 46% of the Hf and Zr that could have eight bonds keep them", "anions'_mean_travel_against_the_cations_A": 0.527, "effective_charge_of_an_anion_over_that_travel_e": -1.91, "images": {"charge_switched_uC_per_cm2": [0.0, 7.1, 15.1, 24.2, 34.0, 42.0, 46.7, 52.7, 62.4, 71.6, 80.2, 87.8, 94.3], "energy_meV_per_formula_unit": [0.0, 12.6, 38.6, 59.5, 66.4, 61.8, 56.9, 61.7, 67.2, 60.2, 39.7, 16.6, 5.8], "largest_force_left_eV_per_A": 0.04}}, "top": {"r²SCAN+rVV10": {"a_b_c_A": [5.276, 5.069, 5.043], "angles_deg": [90.8, 89.8, 90.0], "volume_per_cation_site_A3": 33.72, "by_element": {"Sc": {"coordination": 5.9, "bond_A": 2.135, "bader_charge_e": 2.12}, "Hf": {"coordination": 6.2, "bond_A": 2.122, "bader_charge_e": 2.73}, "O": {"coordination": 3.2, "bond_A": 2.124, "bader_charge_e": -1.37}}, "mean_anion_shifts_from_fluorite_A": {"tetragonal_along_a": 0.313, "polar_along_c": -0.082, "antipolar_along_c": -0.094}, "mean_stress_in_the_plane_GPa": 3.5}, "gap_eV": {"r²SCAN+rVV10": 4.44, "HSE06": 5.61}}}, "with the layers changing roles": {"motion": "The spacer layers turn polar as the polar ones turn into spacers. Halfway is the Pbcn structure, or the tetragonal one where the antipolar shift vanishes.", "barrier_meV_per_formula_unit": {"r²SCAN+rVV10": 41.2, "r²SCAN": 31.4, "PBEsol": 36.5, "LDA": 46.1, "HSE06": 30.1}, "polarisation_uC_per_cm2": {"r²SCAN+rVV10": 47.2, "r²SCAN": 44.9, "PBEsol": 47.5, "LDA": 50.2}, "steepest_slope_as_a_field_there_and_back_MV_per_cm": {"r²SCAN+rVV10": [25.6, 25.8], "r²SCAN": [27.2, 27.2], "PBEsol": [26.7, 26.5], "LDA": [26.8, 26.3]}, "reversed_state's_energy_meV_per_formula_unit": {"r²SCAN+rVV10": 9.0, "r²SCAN": 8.8, "PBEsol": 10.0, "LDA": 11.2}, "antipolar_shift_near_halfway_A": {"r²SCAN+rVV10": 0.24, "r²SCAN": 0.24, "PBEsol": 0.24, "LDA": 0.23}, "r²SCAN+rVV10": {"note": "A structure on the way lies below both polar states, so they're only metastable against it.", "anions'_mean_travel_against_the_cations_A": 0.528, "effective_charge_of_an_anion_over_that_travel_e": -1.91, "images": {"charge_switched_uC_per_cm2": [0.0, 6.0, 13.2, 20.9, 29.0, 36.4, 42.9, 47.2, 52.0, 56.9, 64.5, 73.2, 82.4, 88.1, 94.5], "energy_meV_per_formula_unit": [0.0, 11.2, 32.2, 41.2, 35.0, 25.0, 7.3, -16.8, -20.9, 5.3, 26.8, 26.2, 25.2, 18.8, 9.0], "largest_force_left_eV_per_A": 0.07}}, "top": {"r²SCAN+rVV10": {"a_b_c_A": [5.276, 5.069, 5.078], "angles_deg": [90.0, 93.2, 90.0], "volume_per_cation_site_A3": 33.9, "by_element": {"Sc": {"coordination": 6.0, "bond_A": 2.13, "bader_charge_e": 2.12}, "Hf": {"coordination": 6.3, "bond_A": 2.114, "bader_charge_e": 2.73}, "O": {"coordination": 3.2, "bond_A": 2.117, "bader_charge_e": -1.37}}, "mean_anion_shifts_from_fluorite_A": {"tetragonal_along_a": 0.357, "polar_along_c": 0.148, "antipolar_along_c": 0.225}, "mean_stress_in_the_plane_GPa": 0.7}, "gap_eV": {"r²SCAN+rVV10": 4.0, "HSE06": 5.15}}}, "across the cation planes": {"motion": "The threefold oxygens go on through a plane of cations, by the Pbcm structure. That moves charge the opposite way to the other two routes.", "barrier_meV_per_formula_unit": {"r²SCAN+rVV10": 168.3, "r²SCAN": 182.1, "PBEsol": 167.6, "LDA": 162.3, "HSE06": 198.2}, "polarisation_uC_per_cm2": {"r²SCAN+rVV10": 68.4, "r²SCAN": 69.7, "PBEsol": 67.9, "LDA": 67.2}, "steepest_slope_as_a_field_there_and_back_MV_per_cm": {"r²SCAN+rVV10": [18.1, 17.9], "r²SCAN": [18.9, 18.8], "PBEsol": [18.1, 18.0], "LDA": [18.5, 18.4]}, "reversed_state's_energy_meV_per_formula_unit": {"r²SCAN+rVV10": 1.9, "r²SCAN": 2.0, "PBEsol": 1.9, "LDA": 1.8}, "r²SCAN+rVV10": {"anions'_mean_travel_against_the_cations_A": 0.708, "effective_charge_of_an_anion_over_that_travel_e": -2.06, "images": {"charge_switched_uC_per_cm2": [0.0, 7.6, 17.9, 31.6, 49.0, 68.8, 87.8, 104.9, 118.8, 129.1, 136.8], "energy_meV_per_formula_unit": [0.0, 9.7, 43.3, 94.4, 145.1, 168.3, 146.3, 95.6, 44.0, 11.5, 1.9], "largest_force_left_eV_per_A": 0.03}}, "top": {"r²SCAN+rVV10": {"a_b_c_A": [5.276, 5.069, 4.897], "volume_per_cation_site_A3": 32.74, "by_element": {"Sc": {"coordination": 5.4, "bond_A": 2.096, "bader_charge_e": 2.1}, "Hf": {"coordination": 6.3, "bond_A": 2.126, "bader_charge_e": 2.72}, "O": {"coordination": 3.1, "bond_A": 2.113, "bader_charge_e": -1.36}}, "mean_anion_shifts_from_fluorite_A": {"tetragonal_along_a": 0.351, "polar_along_c": 0.605, "antipolar_along_c": 0.605}, "mean_stress_in_the_plane_GPa": 4.6}, "gap_eV": {"r²SCAN+rVV10": 3.78, "HSE06": 4.88}}}}, "easiest_uniform_route": {"r²SCAN+rVV10": "with the layers changing roles", "PBEsol": "with the layers changing roles", "LDA": "with the layers changing roles", "HSE06": "with the layers changing roles"}, "lowest_free_path_found": {"search": "PET-MAD relaxed 14 paths, towards 3 reversed states. The one that was kept, by its r²SCAN+rVV10 top, began as the route across the cation planes, taken by single rows of oxygen. It has 6 high summits in PET-MAD, of which r²SCAN+rVV10 refined 1.", "barrier_meV_per_formula_unit": {"r²SCAN+rVV10": 34.2, "r²SCAN": 34.1, "PBEsol": 31.0, "LDA": 32.9}, "PET-MAD": {"deepest_well_on_the_way_under_both_polar_states_meV_per_formula_unit": 57}, "r²SCAN+rVV10": {"barrier_eV_per_cell": 1.09, "barrier_over_the_lowest_uniform_one": 0.83, "rows_of_oxygen_at_the_top": {"under a fifth of the way": 0, "on their way": 3, "over four fifths of the way": 5}}, "top": {"r²SCAN+rVV10": {"a_b_c_A": [5.276, 5.069, 5.04], "angles_deg": [92.9, 90.2, 90.0], "volume_per_cation_site_A3": 33.66, "by_element": {"Sc": {"coordination": 6.3, "bond_A": 2.146, "bader_charge_e": 2.12}, "Hf": {"coordination": 6.6, "bond_A": 2.133, "bader_charge_e": 2.73}, "O": {"coordination": 3.4, "bond_A": 2.132, "bader_charge_e": -1.36}}, "mean_anion_shifts_from_fluorite_A": {"tetragonal_along_a": 0.275, "polar_along_c": 0.86, "antipolar_along_c": 0.855}, "mean_stress_in_the_plane_GPa": 4.9}, "gap_eV": {"r²SCAN+rVV10": 4.17, "HSE06": 5.34}}}, "changes": {"from": "HfO2 with Sc on 6.25% of the cation sites and compensating vacancies on 1.56% of the O sites, as a (001) film at 0% biaxial strain", "the barrier to uniform reversal by the tetragonal structure, in meV per formula unit": {"r²SCAN+rVV10": -3.1, "PBEsol": -2.9, "LDA": 1.9, "HSE06": -4.4, "methods_agree_on_the_sign": "too close to tell among these, but there is no value in r²SCAN"}, "the barrier to uniform reversal with the layers changing roles, in meV per formula unit": "Not compared, as the two cases' bands pass by different structures halfway.", "the barrier to uniform reversal across the cation planes, in meV per formula unit": {"r²SCAN+rVV10": -0.1, "r²SCAN": 2.6, "PBEsol": -0.2, "LDA": -2.5, "HSE06": 3.3, "methods_agree_on_the_sign": "no"}, "the barrier on the lowest free path found, in meV per formula unit": {"r²SCAN+rVV10": 1.0, "PBEsol": 0.8, "LDA": 0.2, "methods_agree_on_the_sign": "too close to tell", "note": "The other case's record lists a doubt on this."}, "the polarisation that reverses by the tetragonal structure, in μC/cm²": {"r²SCAN+rVV10": -3.2, "r²SCAN": -3.5, "PBEsol": -3.1, "LDA": -2.7, "methods_agree_on_the_sign": "yes"}, "the polarisation that reverses across the cation planes, in μC/cm²": {"r²SCAN+rVV10": 0.9, "PBEsol": 0.7, "LDA": 0.2, "methods_agree_on_the_sign": "too close to tell"}}, "r²SCAN+rVV10_structure_at_the_top_with_the_layers_changing_roles": {"cell_A": [[10.553, 0.0, 0.0], [0.0, 10.138, 0.0], [-0.566, 0.001, 10.141]], "fractional_positions": {"Sc": "0.0065 0.0087 0.0084; 0.2240 0.5203 0.2715", "Hf": "0.0271 0.0120 0.5009; 0.9869 0.2469 0.2533; 0.9821 0.2590 0.7692; 0.0105 0.5115 0.0077; 0.0231 0.5105 0.5028; 0.9834 0.7477 0.2531; 0.9820 0.7581 0.7684; 0.2325 0.0046 0.2590; 0.2277 0.9866 0.7652; 0.2482 0.2277 0.9878; 0.2768 0.2394 0.5016; 0.2308 0.4963 0.7609; 0.2552 0.7368 0.0052; 0.2752 0.7406 0.5030; 0.5059 0.0141 0.0075; 0.5291 0.0083 0.5060; 0.5045 0.2417 0.2670; 0.4839 0.2608 0.7684; 0.5055 0.5137 0.0029; 0.5218 0.5132 0.4990; 0.4826 0.7464 0.2561; 0.4811 0.7566 0.7659; 0.7401 0.0014 0.2565; 0.7352 0.9897 0.7715; 0.7592 0.2376 0.0037; 0.7805 0.2366 0.5043; 0.7327 0.5046 0.2556; 0.7320 0.4955 0.7622; 0.7575 0.7369 0.0022; 0.7769 0.7388 0.5021", "O": "0.1418 0.1417 0.1277; 0.1200 0.1461 0.3766; 0.1782 0.1161 0.6205; 0.1075 0.1319 0.8731; 0.0838 0.3984 0.1679; 0.1788 0.4040 0.4282; 0.0695 0.4003 0.6710; 0.1511 0.3878 0.9161; 0.1266 0.6489 0.1274; 0.1152 0.6457 0.3780; 0.1675 0.6253 0.6227; 0.1057 0.6294 0.8765; 0.0646 0.9092 0.1803; 0.1836 0.9045 0.4228; 0.0695 0.8969 0.6670; 0.1463 0.8823 0.9155; 0.3889 0.1475 0.1253; 0.3736 0.1076 0.3753; 0.4305 0.1383 0.6197; 0.3550 0.1099 0.8742; 0.4199 0.3563 0.4013; 0.3213 0.3517 0.6715; 0.3976 0.3576 0.9282; 0.3806 0.6086 0.1268; 0.3675 0.6147 0.3774; 0.4174 0.6266 0.6242; 0.3556 0.6155 0.8760; 0.3169 0.8530 0.1681; 0.4328 0.8491 0.4219; 0.3234 0.8526 0.6693; 0.4012 0.8592 0.9217; 0.6401 0.1384 0.1306; 0.6262 0.1379 0.3816; 0.6796 0.1151 0.6242; 0.6040 0.1348 0.8799; 0.5563 0.4046 0.1705; 0.6738 0.3941 0.4156; 0.5695 0.3990 0.6672; 0.6494 0.3906 0.9174; 0.6318 0.6396 0.1260; 0.6158 0.6404 0.3743; 0.6672 0.6209 0.6192; 0.6067 0.6356 0.8753; 0.5621 0.9099 0.1755; 0.6825 0.8991 0.4191; 0.5722 0.8967 0.6720; 0.6480 0.8921 0.9248; 0.8864 0.1143 0.1277; 0.8718 0.1063 0.3769; 0.9288 0.1349 0.6212; 0.8539 0.1209 0.8734; 0.8172 0.3495 0.1704; 0.9292 0.3500 0.4163; 0.8214 0.3539 0.6688; 0.9016 0.3618 0.9223; 0.8822 0.6082 0.1256; 0.8651 0.6067 0.3748; 0.9185 0.6290 0.6237; 0.8559 0.6157 0.8753; 0.8139 0.8423 0.1724; 0.9322 0.8479 0.4216; 0.8212 0.8510 0.6705; 0.8952 0.8615 0.9180"}}, "notes_on_the_results": {"doubts": ["In r²SCAN the band by the tetragonal structure settled on another way than in r²SCAN+rVV10, so its top (63.1 meV per formula unit) isn't counted as this route's barrier.", "In PET-MAD the free path passes through a structure 57 meV per formula unit below both polar states. The barrier that is given counts from the start, and the climb out of that structure is larger."]}, "run_times": ["tighter r²SCAN+rVV10 relaxations of the phases in our DFT code, 5 runs (95 atoms): 73 to 164 s each on 8 vCPUs (AMD EPYC 9755, Intel Xeon).", "one route's r²SCAN+rVV10 relaxations and elastic bands in our DFT code, with starts and steps from PET-MAD, 4 runs (95 atoms): 696 to 2,142 s each on 8 vCPUs (AMD EPYC 9755).", "a search for paths with PET-MAD, and its r²SCAN+rVV10 saddles in our DFT code, 2 runs (95 atoms): 1,768 to 2,051 s each on 16 vCPUs (Intel Xeon 6975P-C, Intel Xeon Platinum 8259CL).", "r²SCAN+rVV10 single points in our DFT code, with a search for lower electronic states and Bader charges (95 atoms): 2,065 s on 8 vCPUs (AMD EPYC 9755).", "the phases, bands and saddle relaxed again in r²SCAN, in our DFT code, with steps from PET-MAD (95 atoms): 3,076 s on 8 vCPUs (AMD EPYC 9755).", "tighter r²SCAN relaxations of the phases in our DFT code (95 atoms): 261 s on 8 vCPUs (AMD EPYC 9755).", "r²SCAN single points in our DFT code, with a search for lower electronic states (95 atoms): 1,130 s on 8 vCPUs (AMD EPYC 9755).", "the phases, bands and saddle relaxed again in PBEsol, in our DFT code, with steps from PET-MAD (95 atoms): 1,739 s on 8 vCPUs (AMD EPYC 9755).", "tighter PBEsol relaxations of the phases in our DFT code (95 atoms): 166 s on 8 vCPUs (AMD EPYC 9755).", "PBEsol single points in our DFT code, with a search for lower electronic states (95 atoms): 210 s on 8 vCPUs (AMD EPYC 9755).", "the phases, bands and saddle relaxed again in LDA, in our DFT code, with steps from PET-MAD (95 atoms): 2,352 s on 8 vCPUs (AMD EPYC 9755).", "tighter LDA relaxations of the phases in our DFT code (95 atoms): 172 s on 8 vCPUs (AMD EPYC 9755).", "LDA single points in our DFT code, with a search for lower electronic states (95 atoms): 209 s on 8 vCPUs (AMD EPYC 9755).", "HSE06 single points in our DFT code, with a search for lower electronic states (95 atoms): 69 s on one H100.", "r²SCAN+rVV10 single points in our DFT code, with a search for lower electronic states and Berry phases (95 atoms): 3,278 s on 8 vCPUs (AMD EPYC 9755).", "r²SCAN single points in our DFT code, with a search for lower electronic states and Berry phases (95 atoms): 3,291 s on 8 vCPUs (AMD EPYC 9755).", "PBEsol single points in our DFT code, with a search for lower electronic states and Berry phases (95 atoms): 709 s on 8 vCPUs (AMD EPYC 9755).", "LDA single points in our DFT code, with a search for lower electronic states and Berry phases (95 atoms): 815 s on 8 vCPUs (AMD EPYC 9755)."]}